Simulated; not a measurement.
{"formula": "Y2Co2NiB6", "space_group": "Cmmm", "property": "Bader charges", "method": {"name": "r²SCAN, with Bader's analysis of the density", "program": "our DFT code", "known_error": "In our tests on over 100 crystals, our DFT code's and VASP's mean charges of an element differed by 0.01 e in the median, and by about 0.3 e at most, in perchlorates, where our DFT code's match a calculation with all the electrons."}, "notes": ["A Bader charge is not an oxidation state: in a salt it's usually smaller, and in an alloy it also counts how the atoms share the space.", "Our own script averages the atoms' charges, and gives any maximum of the density on a bond between two like atoms of a non-metal or metalloid to those atoms.", "Electrons between the atoms, as in an electride, count as an atom's unless the density has a maximum there.", "The remaining notes are on the crystal's structure and ground state.", "r²SCAN puts the magnetic metals Cr, Fe and Co too low in energy beside many of their compounds, so one that has been made can seem unstable, most of all where that element is among its competing phases."], "values": {"mean_charges_e": {"Y": 1.81, "Co": -0.07, "Ni": -0.2, "B": -0.55}, "mean_basin_volumes_Å3": {"Y": 12.6, "Co": 11.2, "Ni": 11.7, "B": 9.1}}, "structure": {"cell": {"a": 7.673, "b": 8.591, "c": 3.462}, "sites": [["Y", "4i", 0, 0.2218, 0], ["Co", "4g", 0.2779, 0, 0], ["Ni", "2c", 0.5, 0, 0.5], ["B", "4h", 0.113, 0, 0.5], ["B", "8q", 0.2327, 0.353, 0.5]], "relaxed_in": "r²SCAN", "starting_structure": "a calculated one, made by putting other elements into a structure from the Materials Project or the Crystallography Open Database and relaxing it with the learned potential PET-OMat"}, "ground_state": {"method": "r²SCAN", "program": "our DFT code", "energy_above_hull_meV_per_atom": 25, "magnetic_order": "none"}, "run_times": {"this_property": ["Our DFT code, r²SCAN single point with Bader charges (11 atoms, 784 k-points): 48 s on 4 vCPUs (Intel Xeon)."]}}